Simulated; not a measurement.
{"formula": "BaCd2F7", "space_group": "I4/mmm", "property": "optical response and colour of a metal", "method": {"name": "r²SCAN", "program": "dft", "known_error": "In our tests on 21 metals, its reflectance near 633 nm missed the measured one by 4 percentage points in the median, but by 19 to 28 in copper, TiN and AuAl₂, and in an earlier test by 38 in VN."}, "notes": ["The spectrum is that of independent particles, without local fields or spin–orbit coupling. The free electrons' damping isn't calculated, but taken as 0.1 eV. The transitions between bands are smeared by 0.1 eV, and their lifetimes, which would smooth peaks and dips, are left out.", "A reflectance is a flat surface's at normal incidence, and the colour is that of its mirror reflection in daylight. They and ε are means over polarisations. The film is free-standing and has that mean ε, and the sunlight is AM1.5G. The sphere is far smaller than the wavelength, and a value for a range is a mean over photon energy. The dip is the lowest clear local minimum from 390 to 750 nm, and its place is only rough.", "These are the figures of the magnetic order that is given, and can change much with that order. The plasma energy and colour can be far off if the moments are false.", "The lowest plasmon is taken as the first energy at which ε₁ rises through zero with an ε₂ under 2, or under 5 if that zero is sharp. The strongest peak of energy loss can lie far higher.", "The remaining notes are on the crystal's structure and ground state.", "r²SCAN can give a metal moments that are too large, or that the real one lacks, and can choose the wrong order."], "caution": "The crystal's structure or ground state is in some doubt; see the notes after the results.", "values": {"unscreened_plasma_energy_of_free_electrons_eV": 1.06, "least_unscreened_plasma_energy_over_polarisations_eV": 0.95, "polarisation_of_plasmon_and_onset": "across c", "lowest_plasmon_eV": 1.39, "interband_onset_eV": null, "width_of_clear_window_above_plasmon_eV": 8.42, "reflectance_percent": {"450 nm": 2, "550 nm": 2, "633 nm": 1, "650 nm": 1}, "permittivity_at_633_nm": {"ε1": 1.3, "ε2": 0.31}, "dip_in_reflectance": {"wavelength_nm": 630, "reflectance_percent": 1}, "interband_ε2": {"0.5 eV": 13, "0.75 eV": 3.4, "1 eV": 1.9, "1.25 eV": 1.2, "1.5 eV": 0.76, "2 eV": 0.29, "3 eV": 0.04, "5 eV": 0.06}, "colour_CIELAB": {"L*": 14, "a*": -3, "b*": -4, "C*": 5}, "sunlight_absorbed_by_an_opaque_piece_percent": 84, "daylight_through_a_10_nm_film_percent": 96, "width_of_hyperbolic_range_eV": 0.0, "absorption_of_a_small_sphere_in_water_um2_per_um3": {"400 to 700 nm": 2.3, "700 to 1350 nm": 14}, "mean_interband_ε2_from_800_to_2500_nm": 3.2}, "structure": {"cell": {"a": 3.877, "c": 18.218}, "sites": [["Ba", "2a", 0, 0, 0], ["Cd", "4e", 0, 0, 0.3252], ["F", "2b", 0, 0, 0.5], ["F", "4d", 0, 0.5, 0.25], ["F", "8g", 0, 0.5, 0.1073]], "relaxed_in": "r²SCAN", "starting_structure": "a calculated one from the Alexandria database"}, "ground_state": {"method": "r²SCAN", "program": "dft", "energy_above_hull_meV_per_atom": 51, "magnetic_order": "ferromagnetic"}, "notes_on_the_results": {"notes": ["The free electrons' plasma energy is 1.06 eV (1.1 across c and 0.9 along c). The plasmon is given for light polarised across c, where the crystal conducts best. With the transitions between bands, the lowest plasmon lies at 1.39 eV, where that polarisation's ε₁ rises through zero and ε₂, with the free electrons' part, is 0.68. By axis, the lowest plasmons are: 1.39 eV across c and 1.22 eV (a zero at 0.34 eV is too damped) along c.", "For light polarised across c, the ε₂ of the transitions between bands is already over 1 at 0.3 eV, the lowest energy that is looked at, so no onset is given. But it falls under 1 higher up. Counting only energies below 5 eV, it stays there longest from 1.27 eV, and that stretch ends at 9.81 eV. It stays under 1 from the plasmon up to 9.81 eV, which is a clear window of 8.42 eV.", "Between 0.5 and 5 eV, a small sphere of it in water absorbs with its most prominent peak at 0.88 eV, where its cross-section for each volume is 43 μm² per μm³ and ε is −3.5 + 1.2i for the polarisation that absorbs most. The sphere's plasmon needs ε₁ near −3.5 and a small ε₂.", "From 1.23 eV to 1.38 eV, ε₁ is negative for one polarisation and positive for another, and that is the widest of several such stretches. But to count as hyperbolic it has to be larger in size than ε₂ in both, and no such range is 0.05 eV wide. Within that stretch it comes nearest at 1.33 eV, where ε is −0.21 + 0.88i across c and 0.32 + 1.4i along c.", "The remaining notes are on the crystal's structure and ground state.", "The crystal's carriers and moments are those of holes in its anions' p bands. A functional without exact exchange spreads such holes too far, and so can a hybrid on the same symmetric structure. A real crystal would probably trap them, on single anions or in bonds between two, and not be a magnetic metal."]}, "run_times": {"this_property": ["r²SCAN single point with independent-particle optics (10 atoms, 784 k-points, 392-point k-mesh for the optics, 98 bands, k·p interpolation between the k-points, spin-polarised): 27 s on 16 vCPUs (Intel Xeon)."]}}